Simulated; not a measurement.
{"formula": "Ni5AuZn4", "space_group": "P4/mmm", "property": "relaxed structure and formation energy", "method": {"name": "r²SCAN", "program": "dft", "known_error": "On alloys and other crystals with few anions or none in our tests, it missed measured formation enthalpies by 0.05 eV per atom and volumes by 1.5% on average. Its competing phases and elements may have used any of our builds. Put on one zero, their energies agreed within 0.13 meV per atom in nine of ten, but about one magnetic run in fifty ended in another state."}, "notes": ["A learned potential took the relaxation's first steps, and DFT finished it. No distortion of lower symmetry was looked for, except any that an order of spins or orbitals brings, so the crystal may be unstable against one.", "The values with spin–orbit coupling rest on a further run, with no atom moved. All the others leave it out.", "The hull is built from a list of measured and predicted phases of these elements, in the same method. Most of those were relaxed by a learned potential and then loosely by DFT, which in a few left the potential's cell as it was.", "In our tests the cohesive energies of 22 transition metals missed by 0.4 eV per atom on average, and a compound carries its elements' errors in proportion.", "The states at the Fermi level are averaged over about 0.1 eV.", "A label such as Ni1 counts that element's sites, in the structure's order.", "The formation energy is relative to ferromagnetic fcc Ni, fcc Au and hcp Zn.", "Our list of phases has no other structure of this formula, so none was compared."], "caution": "Some of these results are doubtful; see the notes after them.", "structure": {"cell": {"a": 2.88, "c": 14.51}, "sites": [["Ni", "1a", 0, 0, 0], ["Ni", "2g", 0, 0, 0.1919], ["Ni", "2g", 0, 0, 0.3818], ["Au", "1d", 0.5, 0.5, 0.5], ["Zn", "2h", 0.5, 0.5, 0.096], ["Zn", "2h", 0.5, 0.5, 0.2893]], "relaxed_in": "r²SCAN", "before_relaxation": {"source": "a calculated one from the Alexandria database", "space_group": "P4/mmm", "cell": {"a": 2.953, "c": 14.421}, "sites": [["Ni", "1a", 0, 0, 0], ["Ni", "2g", 0, 0, 0.1928], ["Ni", "2g", 0, 0, 0.3833], ["Au", "1d", 0.5, 0.5, 0.5], ["Zn", "2h", 0.5, 0.5, 0.0965], ["Zn", "2h", 0.5, 0.5, 0.2903]]}}, "values": {"formation_energy_eV_per_atom": -0.171, "energy_above_hull_meV_per_atom": 35, "cohesive_energy_eV_per_atom": 3.43, "band_gap_eV": 0.0, "states_at_fermi_level_per_eV_per_atom": 0.53, "unenhanced_sommerfeld_coefficient_mJ_per_K2_per_mol_of_atoms": 1.24, "density_g_per_cm3": 10.38, "volume_Å3_per_atom": 12.03, "magnetic_order": "none", "formation_energy_with_spin_orbit_eV_per_atom": -0.176, "band_gap_with_spin_orbit_eV": 0.0, "states_at_fermi_level_with_spin_orbit_per_eV_per_atom": 0.53, "dimensions_of_bonding": 3, "is_polar": false, "nearest_neighbours_Å": {"Ni–Zn": 2.44, "Ni–Au": 2.66}, "neighbours": {"Ni1": "8 Zn at 2.47 Å and 6 Ni (2 at 2.78 and 4 at 2.88 Å)", "Ni2": "8 Zn (4 at 2.47 and 4 at 2.48 Å) and 6 Ni (1 at 2.76, 1 at 2.78 and 4 at 2.88 Å)", "Ni3": "4 Zn at 2.44 Å, 4 Au at 2.66 Å and 5 Ni (1 at 2.76 and 4 at 2.88 Å)", "Au": "8 Ni at 2.66 Å and 4 Au at 2.88 Å", "Zn1": "8 Ni at 2.47 Å and 6 Zn (1 at 2.79, 1 at 2.80 and 4 at 2.88 Å)", "Zn2": "8 Ni (4 at 2.44 and 4 at 2.48 Å) and 5 Zn (1 at 2.80 and 4 at 2.88 Å)"}, "shortest_distances_of_other_pairs_Å": {"Au–Zn": 3.06}, "lowest_mixture_of_other_formulas": [{"formula": "NiZn", "space_group": "P4/mmm", "share_of_atoms": 0.733, "formation_energy_eV_per_atom": -0.254, "structure_is_from": "the Materials Project"}, {"formula": "Au3Zn", "space_group": "Cmce", "share_of_atoms": 0.133, "formation_energy_eV_per_atom": -0.149, "structure_is_from": "the Materials Project"}, {"formula": "Ni", "share_of_atoms": 0.133}], "energy_above_that_mixture_meV_per_atom": 35}, "notes_on_the_results": {"notes": ["In a separate calculation of its elastic constants at 0 K, a strain lowered the structure's energy, so it came out mechanically unstable. These values are for it undistorted.", "No lower state came from starting with parallel or opposed spins."]}, "run_times": {"relaxation_and_ground_state": ["The learned potential PET-OMat, first guess at the structure, which DFT may not use (10 atoms): 15 s on 4 vCPUs (AMD EPYC).", "r²SCAN single point, 13 runs: from 9 s (10 atoms, 288 k-points, light settings) to 33 s (20 atoms, 144 k-points, spin-polarised, light settings) on 4 vCPUs (AMD EPYC), summing to 4.1 min.", "r²SCAN relaxation (10 atoms, 324 k-points, 6 steps): 26 s on 4 vCPUs (AMD EPYC).", "r²SCAN single point with band energies (10 atoms, 392 k-points, bands at 198 k-points): 12 s on 16 vCPUs (AMD EPYC).", "r²SCAN single point with density of states (10 atoms, 162 k-points, 1,296-point k-mesh for the density of states): 23 s on 4 vCPUs (AMD EPYC).", "r²SCAN+SOC single point with density of states (10 atoms, 162 k-points, 1,296-point k-mesh for the density of states): 24 s on 16 vCPUs (AMD EPYC).", "Together these used 30 vCPU-minutes."]}}